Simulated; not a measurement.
{"formula": "BaCrP2O7", "space_group": "P-1", "property": "phonon spectrum", "method": {"name": "harmonic phonons by finite displacements in r²SCAN+U", "program": "The DFT code for the forces and phonopy 4.13 for the interpolation, with our own scripts for the force constants and sums", "known_error": "In our tests of r²SCAN on magnetic insulators, mostly with a U, the highest optical frequency at Γ, without any longitudinal shift, was typically 1% from the measured one and at worst 35% (17 crystals), and the entropy, which lacks the spins' part, up to 22% too low (4)."}, "notes": ["The force constants are from frozen waves at 8 distinct wavevectors, on a superlattice that is at least 10 Å across.", "The LO–TO splitting is from Born charges and ε∞ found by perturbation theory with PBEsol+U, on the crystal as relaxed in PBEsol+U, with a U of 2.8 eV on Cr, so the longitudinal modes and the highest frequency are less sure than the rest.", "The optical frequencies at Γ are without the shift of the longitudinal modes.", "The sums over the modes are given whether or not the crystal survives to each temperature, and leave out anharmonicity, thermal expansion and the spins' part.", "An instability between the calculated wavevectors could be missed, as could a weak one to a uniform strain.", "The Debye temperature is that of a Debye spectrum with the same mean frequency, and can lie far from the usual one, which rests on the sound waves.", "The dispersion's lines are in the reciprocal axes of the conventional cell, and run from Γ up to the wave that doubles the primitive cell. A point with * is interpolated, which is least sure for the lowest branches, and can make a real mode imaginary. At ζ = 0 the longitudinal modes have their shift for that direction.", "Wavevectors q are in the reciprocal axes of the conventional cell.", "The remaining notes are on the crystal's structure and ground state.", "In our tests on oxides, the gap in r²SCAN with a U missed measured ones by 0.5 eV on average, and was about as often too wide as too narrow.", "r²SCAN+U can choose the wrong magnetic order, or give one to a crystal that really has none."], "values": {"has_imaginary_modes": false, "highest_frequency_cm-1": 1252, "optical_frequencies_at_gamma_cm-1": [51, 64, 75, 84, 93, 107, 111, 114, 125, 130, 134, 140, 145, 163, 171, 176, 185, 196, 218, 227, 229, 263, 272, 276, 277, 332, 340, 346, 347, 364, 365, 383, 391, 476, 477, 490, 494, 497, 502, 512, 519, 553, 568, 584, 591, 618, 619, 754, 766, 899, 899, 972, 974, 997, 1025, 1036, 1038, 1046, 1054, 1133, 1135, 1206, 1209], "highest_longitudinal_frequency_at_gamma_cm-1": 1251, "frequencies_at_zone_boundary_cm-1": {"q = (0, 1/2, 0)": [23, 49, 51, 58, 72, 87, 92, 101, 103, 109, 120, 126, 130, 137, 138, 151, 168, 169, 184, 197, 204, 221, 226, 229, 265, 266, 273, 286, 334, 338, 345, 350, 358, 363, 383, 390, 475, 479, 490, 496, 498, 506, 514, 520, 556, 565, 588, 590, 617, 621, 766, 766, 894, 903, 972, 976, 1015, 1019, 1036, 1040, 1048, 1053, 1134, 1145, 1208, 1251], "q = (0, 0, 1/2)": [36, 47, 66, 67, 83, 85, 90, 99, 102, 112, 119, 123, 126, 132, 133, 138, 167, 168, 177, 184, 196, 222, 225, 232, 259, 273, 279, 284, 326, 339, 340, 349, 364, 367, 383, 390, 476, 481, 490, 498, 499, 504, 512, 520, 554, 567, 590, 615, 619, 640, 754, 766, 900, 939, 973, 983, 999, 1025, 1035, 1036, 1051, 1051, 1143, 1148, 1213, 1222], "q = (0, 1/2, 1/2)": [48, 60, 66, 81, 82, 84, 90, 94, 112, 115, 117, 123, 129, 136, 138, 141, 167, 167, 176, 192, 201, 218, 230, 230, 264, 275, 280, 282, 322, 334, 339, 340, 360, 365, 383, 391, 476, 478, 492, 494, 502, 507, 514, 520, 555, 565, 591, 614, 619, 625, 755, 767, 908, 909, 972, 978, 1012, 1016, 1034, 1040, 1049, 1052, 1138, 1180, 1194, 1225], "q = (1/2, 1/2, 0)": [61, 67, 75, 77, 93, 95, 107, 110, 116, 121, 128, 134, 140, 142, 177, 179, 183, 185, 192, 201, 210, 213, 225, 229, 272, 274, 293, 294, 303, 311, 334, 339, 341, 343, 420, 421, 476, 483, 489, 497, 501, 505, 528, 530, 563, 564, 571, 574, 609, 610, 758, 763, 893, 893, 970, 970, 998, 1014, 1050, 1051, 1100, 1127, 1130, 1134, 1204, 1211], "q = (1/2, 0, 0)": [61, 66, 74, 76, 81, 90, 96, 101, 108, 108, 128, 134, 143, 146, 176, 176, 182, 190, 195, 197, 213, 214, 227, 229, 273, 273, 289, 299, 306, 306, 336, 338, 343, 344, 420, 422, 480, 481, 495, 497, 501, 508, 528, 530, 566, 567, 569, 573, 609, 610, 758, 760, 893, 894, 970, 971, 1007, 1010, 1047, 1052, 1110, 1125, 1127, 1145, 1195, 1205], "q = (1/2, 0, 1/2)": [63, 63, 83, 83, 91, 92, 101, 105, 109, 110, 124, 135, 138, 138, 174, 175, 182, 189, 193, 196, 212, 216, 224, 224, 274, 277, 296, 301, 306, 306, 333, 334, 346, 349, 420, 421, 476, 479, 487, 492, 499, 502, 536, 542, 561, 563, 573, 589, 609, 609, 757, 759, 897, 899, 971, 973, 1006, 1009, 1053, 1057, 1101, 1127, 1130, 1137, 1194, 1200], "q = (1/2, 1/2, 1/2)": [68, 72, 85, 86, 92, 95, 102, 108, 118, 125, 127, 133, 134, 139, 175, 177, 184, 186, 192, 196, 208, 212, 223, 226, 273, 279, 294, 299, 308, 308, 330, 331, 345, 346, 420, 422, 472, 481, 483, 495, 499, 504, 535, 539, 564, 564, 569, 584, 609, 609, 759, 759, 894, 897, 972, 972, 998, 1012, 1052, 1060, 1102, 1120, 1134, 1137, 1199, 1202]}, "dispersion_cm-1": {"(ζ, 0, 0)": {"ζ = 0": [0, 0, 0, 51, 65, 75, 84, 107, 111, 111, 116, 125, 130, 134, 140, 145, 163, 172, 177, 185, 196, 219, 227, 229, 263, 272, 276, 277, 339, 343, 347, 364, 365, 380, 387, 391, 477, 478, 490, 495, 497, 502, 512, 519, 567, 568, 584, 591, 618, 619, 754, 766, 899, 899, 972, 975, 1007, 1025, 1038, 1039, 1054, 1127, 1133, 1145, 1209, 1211], "ζ = 1/4*": [35, 46, 65, 74, 77, 85, 93, 103, 109, 116, 131, 134, 137, 142, 153, 157, 164, 168, 193, 195, 209, 218, 222, 230, 264, 267, 271, 277, 328, 336, 342, 349, 355, 365, 407, 410, 480, 481, 493, 494, 497, 504, 520, 522, 567, 571, 576, 582, 613, 615, 754, 764, 896, 896, 971, 973, 1002, 1023, 1040, 1046, 1082, 1125, 1130, 1148, 1202, 1208], "ζ = 1/2": [61, 66, 74, 76, 81, 90, 96, 101, 108, 108, 128, 134, 143, 146, 176, 176, 182, 190, 195, 197, 213, 214, 227, 229, 273, 273, 289, 299, 306, 306, 336, 338, 343, 344, 420, 422, 480, 481, 495, 497, 501, 508, 528, 530, 566, 567, 569, 573, 609, 610, 758, 760, 893, 894, 970, 971, 1007, 1010, 1047, 1052, 1110, 1125, 1127, 1145, 1195, 1205]}, "(0, ζ, 0)": {"ζ = 0": [0, 0, 0, 51, 75, 78, 84, 95, 107, 111, 115, 125, 130, 134, 140, 146, 169, 177, 185, 196, 212, 219, 227, 229, 263, 273, 276, 280, 332, 339, 346, 347, 364, 366, 383, 391, 476, 477, 490, 494, 497, 510, 512, 520, 553, 568, 586, 591, 618, 619, 766, 766, 899, 900, 972, 976, 1009, 1025, 1038, 1039, 1046, 1054, 1133, 1142, 1209, 1248], "ζ = 1/4*": [16, 29, 41, 56, 74, 75, 92, 95, 106, 114, 119, 125, 131, 133, 139, 148, 168, 175, 183, 197, 209, 220, 227, 229, 263, 271, 274, 284, 333, 339, 346, 348, 362, 364, 383, 391, 475, 478, 490, 495, 498, 508, 513, 520, 555, 567, 587, 591, 617, 620, 766, 766, 896, 902, 972, 976, 1011, 1023, 1036, 1040, 1047, 1054, 1133, 1144, 1209, 1250], "ζ = 1/2": [23, 49, 51, 58, 72, 87, 92, 101, 103, 109, 120, 126, 130, 137, 138, 151, 168, 169, 184, 197, 204, 221, 226, 229, 265, 266, 273, 286, 334, 338, 345, 350, 358, 363, 383, 390, 475, 479, 490, 496, 498, 506, 514, 520, 556, 565, 588, 590, 617, 621, 766, 766, 894, 903, 972, 976, 1015, 1019, 1036, 1040, 1048, 1053, 1134, 1145, 1208, 1251]}, "(0, 0, ζ)": {"ζ = 0": [0, 0, 0, 51, 65, 75, 84, 93, 107, 111, 114, 125, 130, 134, 140, 162, 166, 177, 185, 188, 196, 218, 228, 229, 263, 275, 276, 280, 332, 339, 346, 347, 364, 365, 383, 391, 477, 477, 490, 497, 497, 502, 512, 519, 553, 568, 591, 616, 619, 635, 754, 766, 899, 937, 972, 982, 998, 1025, 1036, 1038, 1046, 1054, 1133, 1152, 1209, 1228], "ζ = 1/4*": [23, 29, 56, 63, 70, 82, 88, 92, 101, 107, 114, 124, 128, 133, 138, 161, 166, 175, 177, 184, 196, 220, 226, 231, 262, 274, 278, 282, 329, 339, 342, 348, 363, 367, 383, 391, 476, 479, 490, 498, 499, 503, 512, 519, 553, 567, 590, 616, 619, 637, 754, 766, 899, 938, 972, 983, 998, 1025, 1036, 1037, 1048, 1053, 1137, 1151, 1211, 1225], "ζ = 1/2": [36, 47, 66, 67, 83, 85, 90, 99, 102, 112, 119, 123, 126, 132, 133, 138, 167, 168, 177, 184, 196, 222, 225, 232, 259, 273, 279, 284, 326, 339, 340, 349, 364, 367, 383, 390, 476, 481, 490, 498, 499, 504, 512, 520, 554, 567, 590, 615, 619, 640, 754, 766, 900, 939, 973, 983, 999, 1025, 1035, 1036, 1051, 1051, 1143, 1148, 1213, 1222]}}, "density_of_states": {"bin_width_cm-1": 100, "percent_of_modes": [11, 20, 12, 10, 9, 10, 4, 3, 2, 5, 7, 5, 2]}, "mean_frequency_cm-1": 470, "mean_frequency_by_element_cm-1": {"Ba": 96, "Cr": 228, "P": 637, "O": 511}, "debye_temperature_of_the_mean_frequency_K": 902, "widest_gap_cm-1": 125, "branch_groups": [{"branches": 24, "range_cm-1": [0, 238], "kinetic_energy_percent": {"O": 48, "Ba": 25, "Cr": 15, "P": 12}}, {"branches": 12, "range_cm-1": [258, 422], "kinetic_energy_percent": {"O": 73, "Cr": 17}}, {"branches": 8, "range_cm-1": [472, 542], "kinetic_energy_percent": {"O": 80, "P": 17}}, {"branches": 6, "range_cm-1": [553, 640], "kinetic_energy_percent": {"O": 76, "P": 22}}, {"branches": 2, "range_cm-1": [754, 767], "kinetic_energy_percent": {"O": 55, "P": 45}}, {"branches": 2, "range_cm-1": [892, 939], "kinetic_energy_percent": {"O": 78, "P": 22}}, {"branches": 2, "range_cm-1": [970, 983], "kinetic_energy_percent": {"O": 96}}, {"branches": 8, "range_cm-1": [995, 1180], "kinetic_energy_percent": {"O": 63, "P": 37}}, {"branches": 2, "range_cm-1": [1193, 1252], "kinetic_energy_percent": {"O": 57, "P": 43}}], "zero_point_energy_meV_per_atom": 87.4, "vibrational_free_energy_meV_per_atom": {"50 K": 87, "100 K": 85, "200 K": 76, "298 K": 60, "600 K": -21, "1000 K": -180}, "vibrational_entropy_J_per_K_mol_atoms": {"50 K": 1.7, "100 K": 5.5, "200 K": 12.6, "298 K": 18.6, "600 K": 32.1, "1000 K": 43.7}, "isochoric_heat_capacity_J_per_K_mol_atoms": {"50 K": 3.4, "100 K": 7.6, "200 K": 13.2, "298 K": 16.7, "600 K": 21.7, "1000 K": 23.6}, "isochoric_specific_heat_at_298_K_J_per_g_K": 0.504, "mean_on_site_force_constant_N_per_m": {"Ba": 92, "Cr": 211, "P": 1011, "O": 350}, "rms_displacement_along_one_axis_at_298_K_Å": {"Ba": 0.097, "Cr": 0.095, "P": 0.083, "O": 0.107}, "rms_displacement_along_one_axis_at_0_K_Å": {"Ba": 0.039, "Cr": 0.045, "P": 0.042, "O": 0.06}, "rms_displacement_by_axis_at_298_K_Å": {"Ba": {"a": 0.104, "b": 0.103, "c": 0.087}, "Cr": {"a": 0.078, "b": 0.12, "c": 0.082}, "P": {"a": 0.081, "b": 0.095, "c": 0.074}, "O": {"a": 0.107, "b": 0.12, "c": 0.095}}}, "structure": {"cell": {"a": 5.367, "b": 7.342, "c": 7.6, "alpha": 76.58, "beta": 90.27, "gamma": 86.12}, "sites": [["Ba", "2i", 0.2225, 0.229, 0.4274], ["Cr", "2i", 0.205, 0.3509, 0.8999], ["P", "2i", 0.2763, 0.8231, 0.9021], ["P", "2i", 0.2866, 0.7352, 0.2896], ["O", "2i", 0.0644, 0.6118, 0.3006], ["O", "2i", 0.0682, 0.6868, 0.907], ["O", "2i", 0.2346, -0.0002, 0.759], ["O", "2i", 0.2644, 0.8818, 0.0956], ["O", "2i", 0.2749, 0.8469, 0.4332], ["O", "2i", 0.4673, 0.2806, 0.1014], ["O", "2i", 0.4664, 0.3831, 0.7032]], "relaxed_in": "r²SCAN+U (U = 1 eV on Cr)", "starting_structure": "a measured one from the Crystallography Open Database"}, "ground_state": {"method": "r²SCAN+U", "program": "dft", "energy_above_hull_meV_per_atom": 1, "magnetic_order": "antiferromagnetic"}, "notes_on_the_results": {"notes": ["The zone's boundary is listed only where a wave doubles the cell. The softest mode there has 42% of its kinetic energy on Ba, 29% on O, 16% on P and 13% on Cr, and moves the atoms mostly along a.", "The forces are those of its calculated antiferromagnetic order at 0 K."]}, "run_times": {"this_property": ["r²SCAN+U single point, 298 runs (spin-polarised): from 26 s (44 atoms, 32 k-points) to 1.7 min (88 atoms, 16 k-points) on 16 vCPUs, summing to 4.9 h.", "PBEsol+U single point, 3 runs (44 atoms, spin-polarised): from 12 s (18 k-points) to 70 s (75 k-points) on 16 vCPUs (AMD EPYC), summing to 98 s.", "PBEsol+U search for the lowest filling of the orbitals (44 atoms, 6 k-points, spin-polarised, light settings): 18 s on 4 vCPUs (AMD EPYC).", "PBEsol+U relaxation (44 atoms, 18 k-points, spin-polarised, 7 steps): 32 s on 16 vCPUs (AMD EPYC).", "PBEsol+U single point with band energies, 2 runs (44 atoms, 75 k-points, spin-polarised): 76 s (bands at 66 k-points) and 90 s (bands at 88 k-points) on 16 vCPUs (AMD EPYC).", "PBEsol+U DFPT permittivity and Born charges with their ground state (44 atoms, 18 k-points, 32-point k-mesh for the field's response in a reduced basis, spin-polarised): 9.2 min on 16 vCPUs (AMD EPYC).", "phonopy, phonon spectrum and thermal properties from given force constants (22 atoms): 11 s on 4 vCPUs (AMD EPYC).", "phonopy, phonon density of states from given force constants (22 atoms): 5 s on 4 vCPUs (AMD EPYC).", "phonopy, phonon dispersion from given force constants (22 atoms): 2 s on 4 vCPUs (AMD EPYC).", "Together these used 83 vCPU-hours."]}}